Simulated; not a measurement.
{"formula": "As2Se5", "space_group": "Fdd2", "property": "orbital make-up of the electronic states", "method": {"name": "r²SCAN+rVV10, with Löwdin's projections of the states", "program": "our DFT code", "known_error": "In our tests on 61 crystals, our DFT code and VASP agreed within 0.05 eV on a centre and 1 point on a share nine times in ten, but another choice of orbitals often changes a share by 10 to 60% of itself, and typically moves a centre by 0.1 eV, or by 0.3 for an early metal's d and 0.7 for a metal's p."}, "notes": ["Our DFT code projects the states on free atoms' orbitals, made orthogonal by Löwdin's method, and our own script averages over energy, so counts and shares are approximate.", "A shell's centre is the mean energy of the middle 80% of its filled states, over all its element's atoms, and its marks are the means around their 10% and 90% points. Its count includes its share of the bonds, so a formally empty shell has one too.", "Energies are from the valence-band top, and states are counted down to −17 eV. A shell may have gaps between its marks, so its centre is a mean and needn't be a level. Weight in a distant band can pull a mark far out, and the centre too.", "The shares of the highest filled and the lowest empty state are means over any states that are degenerate with them. Those within 0.3 eV can differ, since a flatter band nearby can outweigh that state.", "The rest of the states lies in shells that aren't named, such as most elements' outer s, or in no orbital, as between the atoms.", "These states are calculated without spin–orbit coupling, which would split Se 4p.", "The remaining notes are on the crystal's structure and ground state.", "The gap in r²SCAN+rVV10 is typically 20 to 30% too narrow, by our tests."], "caution": "The crystal's structure or ground state is in some doubt; see the notes after the results.", "structure": {"cell": {"a": 11.791, "b": 21.686, "c": 6.703}, "sites": [["As", "16b", 0.1293, 0.1135, 0], ["Se", "8a", 0, 0, 0.2806], ["Se", "16b", 0.0682, 0.1075, 0.6579], ["Se", "16b", 0.0903, 0.2555, 0.3228]], "relaxed_in": "r²SCAN+rVV10", "starting_structure": "a calculated one from the Open Quantum Materials Database"}, "values": {"filled_shells": {"As 4s": {"electrons_per_atom": 1.8, "centre_eV": -10.36, "lower_mark_eV": -14.9, "upper_mark_eV": -3.3}, "As 4p": {"electrons_per_atom": 2.9, "centre_eV": null, "lower_mark_eV": null, "upper_mark_eV": -1.3}, "Se 4p": {"electrons_per_atom": 4.2, "centre_eV": -2.67, "lower_mark_eV": -6.5, "upper_mark_eV": -0.5}}, "shares_within_0.3_eV_of_the_valence_band_top_percent": {"Se 4p": 89, "As 4p": 7, "As 4s": 1, "the rest": 2}, "shares_within_0.3_eV_of_the_conduction_band_bottom_percent": {"Se 4p": 55, "As 4p": 31, "As 4s": 3, "the rest": 11}, "shares_of_the_highest_filled_state_percent": {"Se 4p": 92, "As 4p": 6, "the rest": 2}, "shares_of_the_lowest_empty_state_percent": {"As 4p": 46, "Se 4p": 41, "As 4s": 4, "the rest": 9}}, "ground_state": {"method": "r²SCAN+rVV10", "program": "our DFT code", "energy_above_hull_meV_per_atom": 56, "magnetic_order": "none"}, "notes_on_the_results": {"notes": ["Part of As 4p lies far down, among the s bands, which pull its lower mark down to −10.7 eV, and can pull its centre too, which comes out at −3.88 eV, so neither is given as a value.", "The remaining notes are on the crystal's structure and ground state.", "Another structure of this formula, one built by analogy with a form of P₂Se₅, in space group P2_1/c, made of separate As₂Se₅ molecules, lies 9 meV per atom below the crystal."]}, "run_times": {"this_property": ["Our DFT code, r²SCAN+rVV10 single point with density of states (14 atoms, 5×5×5 k-mesh, 10×10×10 k-mesh for the density of states): 98 s on 16 vCPUs (AMD EPYC)."]}}